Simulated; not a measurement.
{"formula": "MnIr2", "space_group": "Pnma", "property": "magnetic ground state among collinear orders", "method": {"name": "r²SCAN", "program": "dft", "known_error": "On metals of V to Ni other than oxides and halides in our tests, it told rightly whether a magnet has a net moment or is an antiferromagnet in 82 of 96, made strong magnets' net moments 14% too large on average, and gave moments to 13 of 22 that have no magnetic order. Its competing phases and elements may have used any of our builds. Put on one zero, their energies agreed within 0.13 meV per atom in nine of ten, but about one magnetic run in fifty ended in another state."}, "notes": ["The moments are spins alone, and a site's is that within a sphere whose radius is about 0.4 of its atom's shortest bond.", "A label such as Ir1 counts that element's sites, in the structure's order.", "The values with spin–orbit coupling rest on a further run, with no atom moved and the spins started along c. All the others leave it out.", "Plain r²SCAN's moments in the antiferromagnetic metals that we tested were about right where the measured ones are large, but 1 to 2 μB too high where those are about 2 μB or less. Plain r²SCAN also gives moments, small or large, to many metals that have no magnetic order.", "r²SCAN's large moments on Mn made several metals' volumes over 5% too large in our tests."], "caution": "Some of these results are doubtful; see the notes after them.", "values": {"magnetic_order": "antiferromagnetic", "kind_of_order_is_decided_in_this_method": true, "net_moment_μB_per_formula_unit": 0.0, "site_moments_μB": {"Mn": [3.39, -3.39], "Ir1": [0.14, -0.14], "Ir2": [0.16, -0.16]}, "with_spin_orbit": {"sizes_of_spin_moments_μB": {"Mn": 3.38, "Ir": 0.14}}, "without_it_on_the_same_k_points": {"sizes_of_spin_moments_μB": {"Mn": 3.38, "Ir": 0.15}}, "list_of_orders": [{"order": "the ground state's order (spins opposed in all of the Mn–Mn pairs at 2.77 Å, none at 3.75 Å and none at 6.11 Å)", "energy_meV_per_magnetic_atom": -242}, {"order": "spins opposed in half of the Mn–Mn pairs at 2.77 Å, none at 3.75 Å and none at 6.11 Å", "energy_meV_per_magnetic_atom": -222}, {"order": "spins opposed in all of the Mn–Mn pairs at 2.77 Å, all at 3.75 Å and all at 6.11 Å", "energy_meV_per_magnetic_atom": -208}, {"order": "spins opposed in half of the Mn–Mn pairs at 2.77 Å, none at 3.75 Å and all at 6.11 Å", "energy_meV_per_magnetic_atom": -174}, {"order": "parallel spins on Mn with Ir2 opposed", "energy_meV_per_magnetic_atom": 0}]}, "structure": {"cell": {"a": 4.737, "b": 4.341, "c": 8.071}, "sites": [["Mn", "4c", 0.1616, 0.25, 0.1649], ["Ir", "4c", 0.1649, 0.25, 0.834], ["Ir", "4c", 0.1616, 0.25, 0.4956]], "relaxed_in": "r²SCAN", "starting_structure": "a calculated one from the Alexandria database"}, "ground_state": {"method": "r²SCAN", "program": "dft", "energy_above_hull_meV_per_atom": 79}, "notes_on_the_results": {"notes": ["By their coarse meshes of k-points, the list's energies can be several meV off.", "Spins are opposed in all of the Mn–Mn pairs at 2.74 Å and in none at 3.76 Å. The spins form (001) layers 1.4 to 2.7 Å apart, two up and two down.", "This is the lowest state found from 15 collinear starts. The list's distances and energies, per Mn, are from rougher runs with fewer k-points, on the structure relaxed from parallel spins. With the two compared states relaxed and with the full k-points, this state lies 270 meV per Mn below the state whose large Mn spins are parallel. The list leaves out further states, from −149 up.", "By our own fit to the orders' energies, the couplings compete. So a non-collinear order, which this search leaves out, may be lower."]}}